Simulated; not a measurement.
{"formula": "NiAuF", "space_group": "Pmn2_1", "property": "magnetic moments under pressure", "method": {"name": "r²SCAN, from cells of slightly less and more volume with the shape and atoms relaxed, at 0 K", "program": "dft", "known_error": "In our tests of r²SCAN on three strongly magnetic metals, the net moment's fall with pressure was within 12% of the measured one in two of them, but three times too small in YFe₂, and in 29 crystals whose d ln m/d ln V was 1 or more, another meta-GGA found no magnetic order in half, and typically differed by a factor of two in the rest."}, "notes": ["The values leave out spin–orbit coupling.", "The remaining notes are on the crystal's structure and ground state.", "Without a U, r²SCAN can turn an insulating oxide or halide with moments into a metal.", "r²SCAN can give a metal moments that are too large, or that the real one lacks, and can choose the wrong order."], "values": {"log_moment_slope_with_log_volume": 0.13, "hydrostatic_bulk_modulus_GPa": 64.8}, "structure": {"cell": {"a": 2.846, "b": 6.611, "c": 4.603}, "sites": [["Ni", "2a", 0, 0.1862, 0], ["Au", "2a", 0, 0.5701, 0.1838], ["F", "2a", 0, 0.9452, 0.7409]], "relaxed_in": "r²SCAN", "starting_structure": "a calculated one from the Alexandria database"}, "ground_state": {"method": "r²SCAN", "program": "dft", "energy_above_hull_meV_per_atom": 266, "magnetic_order": "antiferromagnetic"}, "notes_on_the_results": {"notes": ["With 2% less and more volume (steps of 0.02 in ln V), and the shape and atoms relaxed, in the same magnetic order, the pressure changes by +1.36 and −1.24 GPa, which is a bulk modulus of 64.8 GPa. Each 1% of volume changes a by 0.18%, b by 0.24% and c by 0.58%.", "The integral of the spin density's size, which is 0.56 μB per atom, changes by −0.29% when squeezed and by +0.22% when stretched, so d ln m/d ln V is 0.13."]}, "run_times": {"this_property": ["r²SCAN relaxation in a fixed cell, 8 runs (6 atoms, 1,040 k-points, spin-polarised): from 33 s (2 steps) to 78 s (5 steps) on 16 vCPUs (AMD EPYC), summing to 6.8 min."]}}